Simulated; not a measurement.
{"formula": "VSe2", "space_group": "C2/m", "property": "magnetic moments under pressure", "method": {"name": "r²SCAN+rVV10, from cells of slightly less and more volume with the shape and atoms relaxed, at 0 K", "program": "dft", "known_error": "In our tests of r²SCAN on three strongly magnetic metals, the net moment's fall with pressure was within 12% of the measured one in two of them, but three times too small in YFe₂, and in 29 crystals whose d ln m/d ln V was 1 or more, another meta-GGA found no magnetic order in half, and typically differed by a factor of two in the rest."}, "notes": ["Its molecules, chains or layers are only weakly bound to one another, so the modulus, and any slope per GPa, is rough.", "The remaining notes are on the crystal's structure and ground state.", "Without a U, r²SCAN+rVV10 can turn an insulating sulfide or selenide with moments into a metal, as r²SCAN did GaV₄S₈ in our tests, though most such metals had no gap in HSE06 either.", "r²SCAN+rVV10 can give a metal moments that are too large, or that the real one lacks, and can choose the wrong order."], "caution": "The crystal's structure or ground state is in some doubt; see the notes after the results.", "values": {"log_moment_slope_with_log_volume": 0.76, "hydrostatic_bulk_modulus_GPa": 29.9}, "measured": ["Measured on VSe2 (1T trigonal, P-3m1): bulk modulus 46.5 GPa (300 K, high-pressure powder x-ray diffraction)."], "structure": {"cell": {"a": 5.821, "b": 3.438, "c": 6.597, "beta": 107.16}, "sites": [["V", "2a", 0, 0, 0], ["Se", "4i", 0.2517, 0, 0.7556]], "relaxed_in": "r²SCAN+rVV10", "starting_structure": "a calculated one from the Open Quantum Materials Database"}, "ground_state": {"method": "r²SCAN+rVV10", "program": "dft", "energy_above_hull_meV_per_atom": 16, "magnetic_order": "ferromagnetic", "kind_of_order_is_decided_in_this_method": false}, "notes_on_the_results": {"notes": ["With 2% less and more volume (steps of 0.02 in ln V), and the shape and atoms relaxed, in the same magnetic order, the pressure changes by +0.64 and −0.55 GPa, which is a bulk modulus of 29.9 GPa. Each 1% of volume changes a by −0.02%, b by 0.41% and c by 0.55%, and the angles too.", "The integral of the spin density's size, which is 0.61 μB per atom, changes by −1.63% when squeezed and by +1.42% when stretched, so d ln m/d ln V is 0.76. The net moment changes by −0.015 and +0.005 μB per formula unit.", "The remaining notes are on the crystal's structure and ground state.", "Another structure of this formula, one built by analogy with a form of TaSe₂, in space group R3m, lies 11 meV per atom below the crystal.", "Another structure of this formula, one from the Materials Project in space group P-3m1, lies 6 meV per atom below the crystal.", "The magnetic order is undecided, since the lowest states are too close to rank with confidence."]}, "run_times": {"this_property": ["r²SCAN+rVV10 relaxation in a fixed cell, 7 runs (3 atoms, 3,600 k-points, spin-polarised): from 25 s (1 step) to 44 s (3 steps) on 16 vCPUs (AMD EPYC), summing to 4.2 min."]}}